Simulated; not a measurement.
{"formula": "PbCO3", "space_group": "Pnma", "property": "relaxed structure and ground state", "method": {"name": "rev-vdW-DF2", "program": "VASP 6.6.1", "in_general": "The crystal is relaxed with density functional theory in VASP, a plane-wave PAW code, using rev-vdW-DF2, a nonlocal van der Waals functional, with spin. DFT starts from a learned potential's guess (PET-MAD or PET-OMat) where that lies near the starting structure, and from the starting structure too where the guess goes far. A few collinear magnetic orders are tried wherever a moment survives, and the relaxation keeps the starting symmetry unless such an order lowers it. All this is at 0 K, for perfectly ordered crystals, without zero-point energy, spin–orbit coupling or a Hubbard U. VASP gives the energies, forces and stresses, and our own optimiser moves the atoms and the cell, with the stress corrected for the finite cutoff.", "caveats": ["Spin–orbit coupling, which is left out, may narrow this gap. In our tests on 186 insulators with lead, pooled over methods from PBE and r²SCAN to hybrids and G₀W₀, it took 0.3 eV off the gap in the median, and up to 1.4."]}, "structure": {"cell": {"a": 6.103, "b": 5.21, "c": 8.532}, "sites": [["Pb", "4c", 0.2454, 0.25, 0.0827], ["C", "4c", 0.0898, 0.25, 0.7378], ["O", "4c", 0.1, 0.25, 0.5858], ["O", "8d", 0.0915, 0.0344, 0.8141]], "relaxed_in": "rev-vdW-DF2", "starting_structure": "a measured one from the Crystallography Open Database", "before_relaxation": {"space_group": "Pnma", "cell": {"a": 6.141, "b": 5.179, "c": 8.492}, "sites": [["Pb", "4c", 0.2456, 0.25, 0.083], ["C", "4c", 0.0872, 0.25, 0.7378], ["O", "4c", 0.0965, 0.25, 0.587], ["O", "8d", 0.0889, 0.0356, 0.814]]}}, "values": {"volume_Å3_per_atom": 13.57, "density_g_per_cm3": 6.54, "formation_energy_eV_per_atom": -1.483, "band_gap_eV": 3.31, "least_direct_gap_eV": 3.33, "magnetic_order": "none"}, "measured": ["Measured at an unlisted temperature: a = 6.141 Å, b = 5.179 Å and c = 8.492 Å (Chevrier et al., Zeitschrift für Kristallographie, 1992; COD 9008411). The relaxed volume is 0.5% larger. In the measured cell, the relaxed fractional coordinates put every atom within 0.03 Å of its measured place."], "notes_on_the_results": {"notes": ["Relaxed PbCO₃: space group Pnma, 20 atoms in the primitive cell, 13.57 Å³ per atom, 6.54 g/cm³", "Neighbours: Pb has 9 O at 2.60 to 2.77 Å. C has 3 O at 1.30 Å. O1 has 1 C at 1.30 Å and 3 Pb (1 at 2.60 and 2 at 2.77 Å). O2 has 1 C at 1.30 Å and 3 Pb (1 at 2.66, 1 at 2.68 and 1 at 2.72 Å). The shortest Pb–C distance is 3.09 Å.", "Formation energy: −1.483 eV per atom, from fcc Pb (space group Fm-3m), graphite (space group P6_3/mmc) and O₂ molecules.", "Magnetism: no moments survive from a start with parallel spins.", "Band gap (rev-vdW-DF2): 3.31 eV, indirect, from a point near k = (0, 0.2, 0) to Γ. At their nearest, the two edges' k-points lie 0.24 Å⁻¹ apart. The least direct gap is 3.33 eV, at Γ. Spin–orbit coupling, which is left out, may narrow this gap. In our tests on 186 insulators with lead, pooled over methods from PBE and r²SCAN to hybrids and G₀W₀, it took 0.3 eV off the gap in the median, and up to 1.4. Here k is in the reciprocal axes of the conventional cell."]}, "run_times": {"this_calculation": ["VASP, rev-vdW-DF2 single point (20 atoms, 24 k-points, spin-polarised, light settings): 2.0 min on 32 vCPUs (AMD EPYC).", "The learned potential PET-OMat, finite-difference Hessian to precondition DFT's relaxation, 2 runs (20 atoms): 8 s each on 4 vCPUs (AMD EPYC).", "VASP, rev-vdW-DF2 relaxation, 2 runs (20 atoms): 2.8 min (24 k-points, 4 steps) and 3.8 min (72 k-points, 3 steps) on 32 vCPUs (AMD EPYC).", "VASP, rev-vdW-DF2 single point with band energies (20 atoms, 36 k-points, bands at 91 k-points): 3.1 min on 32 vCPUs (AMD EPYC).", "Together these used 6.2 vCPU-hours."]}}